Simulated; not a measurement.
{"formula": "OsSb2", "space_group": "Pnnm", "property": "relaxed structure and ground state", "method": {"name": "vdW-DF-cx", "program": "VASP 6.6.1", "in_general": "The crystal is relaxed with density functional theory in VASP, a plane-wave PAW code, using vdW-DF-cx, a nonlocal van der Waals functional, with spin. DFT starts from a learned potential's guess (PET-MAD or PET-OMat) where that lies near the starting structure, and from the starting structure too where the guess goes far. A few collinear magnetic orders are tried wherever a moment survives, and the relaxation keeps the starting symmetry unless such an order lowers it. All this is at 0 K, for perfectly ordered crystals, without zero-point energy, spin–orbit coupling or a Hubbard U. VASP gives the energies, forces and stresses, and our own optimiser moves the atoms and the cell, with the stress corrected for the finite cutoff."}, "structure": {"cell": {"a": 5.968, "b": 6.706, "c": 3.213}, "sites": [["Os", "2a", 0, 0, 0], ["Sb", "4g", 0.181, 0.3578, 0]], "relaxed_in": "vdW-DF-cx", "starting_structure": "a measured one from the Crystallography Open Database", "before_relaxation": {"space_group": "Pnnm", "cell": {"a": 5.938, "b": 6.696, "c": 3.204}, "sites": [["Os", "2a", 0, 0, 0], ["Sb", "4g", 0.1804, 0.3589, 0]]}}, "values": {"volume_Å3_per_atom": 21.43, "density_g_per_cm3": 11.2, "formation_energy_eV_per_atom": 0.008, "band_gap_eV": 0.35, "least_direct_gap_eV": 0.78, "magnetic_order": "none"}, "measured": ["Measured at 298 K: a = 5.938 Å, b = 6.696 Å and c = 3.204 Å (Bugaris et al., Inorganic Chemistry, 2014; COD 4340967). The relaxed volume is 0.9% larger. In the measured cell, the relaxed fractional coordinates put every atom within 0.01 Å of its measured place."], "notes_on_the_results": {"notes": ["Relaxed OsSb₂: space group Pnnm, 6 atoms in the primitive cell, 21.43 Å³ per atom, 11.20 g/cm³", "Neighbours: Os has 6 Sb (2 at 2.63 and 4 at 2.67 Å) and 2 Os at 3.21 Å. Sb has 3 Os (1 at 2.63 and 2 at 2.67 Å) and 3 Sb (1 at 2.88 and 2 at 3.21 Å).", "Formation energy: 0.008 eV per atom, from hcp Os (space group P6_3/mmc) and rhombohedral Sb (space group R-3m).", "Magnetism: no moments survive from a start with parallel spins.", "Band gap (vdW-DF-cx): 0.35 eV, indirect, from the zone-boundary point k = (0.5, 0.5, 0.5) to a point near k = (0, 0, 0.25). The least direct gap is 0.78 eV, at a point near k = (0, 0.23, 0.26). Here k is in the reciprocal axes of the conventional cell."]}, "run_times": {"this_calculation": ["VASP, vdW-DF-cx single point, 3 runs (6 atoms): from 37 s (32 k-points, spin-polarised, light settings) to 45 s (192 k-points) on 16 vCPUs (AMD EPYC), summing to 2.1 min.", "The learned potential PET-OMat, finite-difference Hessian to precondition DFT's relaxation (6 atoms): 5 s on 4 vCPUs (AMD EPYC).", "VASP, vdW-DF-cx relaxation (6 atoms, 72 k-points, 4 steps): 2.3 min on 16 vCPUs (AMD EPYC).", "VASP, vdW-DF-cx single point with band energies (6 atoms, 168 k-points, bands at 199 k-points): 1.9 min on 16 vCPUs (Intel Xeon).", "Together these used 1.7 vCPU-hours."]}}